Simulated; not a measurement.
{"formula": "K2TlGa3F12", "space_group": "R-3m", "property": "effective masses", "method": {"name": "r²SCAN without spin–orbit coupling or phonons, as the bare bands' conductivity masses, averaged over each edge's carriers at 300 K", "program": "The DFT code and BoltzTraP2 26.3.1", "known_error": "We have no test on bands as narrow as its holes', whose masses depend strongly on the functional, and whose real carriers often hop as small polarons, while in our tests the electrons' masses of 12 semiconductors were 8% off HSE06's."}, "notes": ["A carrier's mass is the harmonic mean over directions.", "The distance to the next band is the least at one k-point, among the states within 0.1 eV of the edge.", "Spin–orbit coupling on its heavy atoms can change the masses markedly.", "Coordinates of k are in the reciprocal axes of the conventional cell.", "The remaining notes are on the crystal's structure and ground state.", "Without spin–orbit coupling, the gap in r²SCAN of a halide of Tl or Pb is typically about 10% too narrow."], "caution": "Some of these results are doubtful; see the notes after them.", "values": {"electron_mass_mₑ": 1.4, "electron_masses_by_direction_mₑ": {"in the ab plane": 0.97, "along c": 21}, "electron_density_of_states_mass_mₑ": 2.7, "effective_density_of_conduction_states_at_300_K_per_cm3": 1.1e+20, "conduction_bottom_at": "Γ", "distance_to_the_next_conduction_band_eV": 1.65, "hole_mass_mₑ": 7.0, "hole_masses_by_direction_mₑ": {"in the ab plane": 5.3, "along c": 19}, "hole_density_of_states_mass_mₑ": 16, "effective_density_of_valence_states_at_300_K_per_cm3": 1.6e+21, "valence_top_at": "near k = (0.24, 0.38, 1)", "distance_to_the_next_valence_band_eV": 1.85}, "structure": {"cell": {"a": 7.319, "c": 17.86}, "sites": [["K", "6c", 0, 0, 0.3752], ["Tl", "3a", 0, 0, 0], ["Ga", "9d", 0.5, 0, 0.5], ["F", "18h", 0.1282, 0.8718, 0.1488], ["F", "18h", 0.1374, 0.8626, 0.7335]], "relaxed_in": "r²SCAN", "starting_structure": "a calculated one from the Alexandria database"}, "ground_state": {"method": "r²SCAN", "program": "dft", "energy_above_hull_meV_per_atom": 30, "magnetic_order": "none"}, "notes_on_the_results": {"notes": ["With spin–orbit coupling the conduction bottom is at a point near k = (0, 0, 1), so the electrons' masses may differ from these."]}, "run_times": {"this_property": ["r²SCAN single point with band energies, 2 runs (18 atoms, 50 k-points): 13 s (bands at 2 k-points) and 15 s (bands at 32 k-points) on 4 vCPUs (Intel Xeon).", "r²SCAN single point with band energies, 4 runs (18 atoms, 50 k-points): from 15 s (bands at 197 k-points) to 35 s (bands at 320 k-points) on 16 vCPUs (Intel Xeon), summing to 97 s.", "BoltzTraP2, band interpolation and Boltzmann transport (18 atoms, 2 bands, 369 irreducible k-points): 3 s on 4 vCPUs (Intel Xeon).", "Together these used 28 vCPU-minutes."]}}